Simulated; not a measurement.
{"formula": "RbLaSeS", "space_group": "R3m", "property": "lattice thermal conductivity", "of": {"temperature_K": 300}, "method": {"name": "the phonons' Boltzmann equation with three-phonon, four-phonon and isotope scattering, and wave-like tunnelling between branches, on forces from r²SCAN+rVV10", "program": "The DFT code, phono3py 4.13 and FourPhonon 1.3, with our own scripts for the force constants", "known_error": "In our test of r²SCAN near 300 K on 44 crystals that are bonded in three dimensions, it lay typically 13% above single crystals' measured values and 50% above polycrystals', and one in ten was off by a factor of 2."}, "notes": ["Se and S are ordered here on sites with like surroundings, over which a real sample may mix them at random. The conductivity is the ordered model's. Scattering by disorder is left out, so the disordered alloy's may be several times lower, above all where it mixes unlike masses.", "The conductivity is a mean over directions, for the perfect lattice as it is at 0 K, whether or not that survives to this temperature.", "The force constants were fitted to the forces in 150 randomly displaced supercells, with Born charges found by perturbation theory with r²SCAN.", "The strongest bonds set the cubic forces' share, which says little of a loosely held atom.", "The carriers' medians are weighted by the heat that each mode carries, and that of the free path needn't be the product of the other two. These medians follow whichever modes still carry the heat, so more scattering can raise them.", "Branches are counted from the lowest at each wavevector.", "The phonons' mesh has 3,969 wavevectors, and a listed mode's share of the heat is that of all its equivalent wavevectors together. The modes nearest Γ also stand for the longer waves that the mesh misses, so their shares, and those of the lowest frequencies, depend on the mesh.", "Tunnelling between branches is in the conductivity, and is left out of the shares of the heat and of the medians.", "The grains' walls are taken to scatter every phonon. The values by axis within one grain include tunnelling.", "Wavevectors q are in the reciprocal axes of the conventional cell.", "The remaining notes are on the crystal's structure and ground state.", "The gap in r²SCAN+rVV10 is typically 20 to 30% too narrow, by our tests."], "caution": "Some of these results are doubtful; see the notes after them.", "values": {"conductivity_W_per_m_K": 3.1, "conductivity_by_axis_W_per_m_K": {"a": 3.6, "b": 3.6, "c": 1.9}, "isotopically_pure_conductivity_W_per_m_K": 3.1, "conductivity_in_100_nm_grains_W_per_m_K": 2.3, "conductivity_by_axis_within_one_100_nm_grain_W_per_m_K": {"a": 2.8, "b": 2.8, "c": 1.3}, "frequency_below_which_heat_is_carried_in_100_nm_grains_cm-1": {"50%": 57, "90%": 104}, "percent_of_heat_by_the_lowest_three_branches_in_100_nm_grains": 74, "lattice_thermal_diffusivity_mm2_per_s": 2.4, "isochoric_heat_capacity_MJ_per_m3_K": 1.25, "heat_carriers": {"median_free_path_nm": 20, "median_speed_km_per_s": 1.8, "median_lifetime_ps": 11, "percent_of_heat_capacity_that_carries_half_the_heat": 4.0}, "frequency_below_which_heat_is_carried_cm-1": {"50%": 51, "90%": 96}, "percent_of_heat_by_frequency_cm-1": {"0 to 20": 14, "20 to 40": 19, "40 to 60": 30, "60 to 80": 19, "80 to 100": 9, "100 to 120": 4, "120 to 140": 1, "over 140": 4}, "percent_of_heat_by_branch": {"1": 31, "2": 27, "3": 21, "4": 5, "5": 9, "6": 2, "7 to 12": 5}, "modes_that_carry_the_most_heat": [{"branch": 1, "at": "q = (0, 1/21, 1/3)", "equivalent_wavevectors": 6, "frequency_cm-1": 14, "speed_km_per_s": 2.3, "lifetime_ps": 160, "percent_of_heat": 2.3}, {"branch": 3, "at": "q = (1/21, 0, 0)", "equivalent_wavevectors": 6, "frequency_cm-1": 18, "speed_km_per_s": 4.3, "lifetime_ps": 43, "percent_of_heat": 2.3}, {"branch": 2, "at": "q = (1/21, 0, 0)", "equivalent_wavevectors": 6, "frequency_cm-1": 10, "speed_km_per_s": 2.6, "lifetime_ps": 93, "percent_of_heat": 1.7}, {"branch": 2, "at": "q = (1/21, 0, 1/3)", "equivalent_wavevectors": 6, "frequency_cm-1": 14, "speed_km_per_s": 2.3, "lifetime_ps": 120, "percent_of_heat": 1.7}, {"branch": 3, "at": "q = (0, 0, 1/3)", "equivalent_wavevectors": 2, "frequency_cm-1": 18, "speed_km_per_s": 3.6, "lifetime_ps": 72, "percent_of_heat": 1.2}, {"branch": 3, "at": "q = (0, 1/21, 1/3)", "equivalent_wavevectors": 6, "frequency_cm-1": 24, "speed_km_per_s": 3.6, "lifetime_ps": 26, "percent_of_heat": 1.0}, {"branch": 2, "at": "q = (2/21, 0, 1/3)", "equivalent_wavevectors": 6, "frequency_cm-1": 19, "speed_km_per_s": 2.0, "lifetime_ps": 110, "percent_of_heat": 0.9}, {"branch": 1, "at": "q = (1/21, 0, 1/3)", "equivalent_wavevectors": 6, "frequency_cm-1": 12, "speed_km_per_s": 1.9, "lifetime_ps": 93, "percent_of_heat": 0.9}], "heat_capacity_weighted_anharmonic_linewidth_percent_of_frequency": 1.5, "cubic_forces_at_classical_thermal_displacements_percent_of_harmonic": 21, "four_phonon_percent_of_heat_carrying_phonons_scattering": 10, "tunnelling_percent_of_conductivity": 2}, "structure": {"cell": {"a": 4.366, "c": 23.225}, "sites": [["Rb", "3a", 0, 0, 0], ["La", "3a", 0, 0, 0.495], ["Se", "3a", 0, 0, 0.2333], ["S", "3a", 0, 0, 0.7647]], "relaxed_in": "r²SCAN+rVV10", "starting_structure": "a calculated one from the Open Quantum Materials Database"}, "ground_state": {"method": "r²SCAN+rVV10", "program": "dft", "energy_above_hull_meV_per_atom": 4, "magnetic_order": "none"}, "notes_on_the_results": {"notes": ["The conductivity would be 13% higher without four-phonon scattering, and 4% lower in the relaxation-time approximation.", "Our own correction for the longest sound waves, which phono3py's mesh samples poorly, gives 6% of the conductivity.", "By the fitted force constants, the lowest optical mode at Γ is 72 cm⁻¹, moving the atoms mostly perpendicular to c, with 72% of its kinetic energy on Rb and 24% on La; and the lowest mode of the waves that double the cell, at q = (0, 0, 3/2), is 38 cm⁻¹, moving the atoms mostly perpendicular to c, with 62% of its kinetic energy on La and 27% on Se. Under 40 cm⁻¹ the fit can be off by tens of cm⁻¹, and can hide a weak instability. A mode can be low because its atoms are heavy, so these shares needn't show which atom is held most loosely.", "A separate calculation of its harmonic spectrum, by frozen waves, found no imaginary mode at its own wavevectors."]}, "run_times": {"this_property": ["Drawing of randomly displaced supercells: 1 s on 4 vCPUs (AMD EPYC).", "r²SCAN+rVV10 single point, 72 runs: from 5 s (32 atoms, 6 k-points) to 27 s (32 atoms, 2×2×2 k-mesh) on 16 vCPUs, summing to 17 min.", "r²SCAN+rVV10 single point, 82 runs: from 6 s (16 atoms, 2×2×2 k-mesh) to 68 s (24 atoms, 2×2×2 k-mesh) on 4 vCPUs, summing to 30 min.", "r²SCAN DFPT permittivity and Born charges with their ground state (4 atoms, 108 k-points, further k-points of its own for the field's response): 13 s on 4 vCPUs (AMD EPYC).", "phono3py and FourPhonon, phonon Boltzmann transport with three-phonon scattering and randomly sampled four-phonon processes, after a fit of force constants to given forces (4 atoms, 3,969 three-phonon q-points): 3.3 min on 16 vCPUs (AMD EPYC).", "Together these used 7.3 vCPU-hours."]}}